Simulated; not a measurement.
{"formula": "La3Y5O12", "space_group": "P1", "property": "second-order optical susceptibility", "method": {"name": "r²SCAN perturbation theory to third order, for the electrons at low frequency with the ions held", "program": "The DFT code, with our own scripts for the figures over directions", "known_error": "In our tests on 17 crystals with gaps over 1.5 eV in r²SCAN, a main entry was typically 15% from the one measured with infrared light and at worst 3 times it, in NaNO₂, and small entries were far rougher."}, "notes": ["The response has local fields but no excitons, and keeps r²SCAN's own gap, which is about 4.0 eV on its k-mesh, though a mesh can miss the band edges.", "d is half of χ⁽²⁾, in Voigt's notation with x along a and y in the plane of a and b. Symmetry, and Kleinman's at low frequency, gives the entries that aren't listed, and all change sign in the inverted crystal.", "A powder's d is Kurtz and Perry's root mean square over orientations, which ignores phase matching. The largest d is a size, without its sign.", "Miller's ratio is the powder's d over the cube of the mean linear susceptibility.", "The remaining notes are on the crystal's structure and ground state.", "The gap in r²SCAN is typically 20 to 30% too narrow, by our tests."], "structure": {"cell": {"a": 9.408, "b": 9.441, "c": 9.445, "alpha": 109.57, "beta": 109.27, "gamma": 109.32}, "sites": [["La", "1a", 0, 0, 0], ["La", "1a", 0.0273, 0.7492, 0.2207], ["La", "1a", 0.2251, 0.9698, 0.6977], ["La", "1a", 0.2866, 0.4686, 0.254], ["La", "1a", 0.5058, 0.9419, 0.4379], ["La", "1a", 0.7777, 0.4645, 0.7449], ["Y", "1a", 0.0022, 0.4958, 0.5035], ["Y", "1a", 0.2469, 0.2236, 0.4767], ["Y", "1a", 0.2548, 0.7129, 0.9662], ["Y", "1a", 0.468, 0.6835, 0.724], ["Y", "1a", 0.5, 0.4378, 0.9396], ["Y", "1a", 0.5421, 0.2554, 0.2214], ["Y", "1a", 0.7157, 0.9709, 0.1839], ["Y", "1a", 0.7513, 0.2195, 0.9732], ["Y", "1a", 0.7532, 0.7172, 0.4664], ["Y", "1a", 0.9682, 0.1847, 0.7167], ["O", "1a", 0.0151, 0.2586, 0.9928], ["O", "1a", 0.022, 0.7472, 0.9556], ["O", "1a", 0.0258, 0.4427, 0.7256], ["O", "1a", 0.2104, 0.4478, 0.4688], ["O", "1a", 0.2231, 0.2382, 0.7197], ["O", "1a", 0.2451, 0.6814, 0.1925], ["O", "1a", 0.2619, 0.7468, 0.7418], ["O", "1a", 0.2917, 0.0027, 0.4836], ["O", "1a", 0.2969, 0.2114, 0.246], ["O", "1a", 0.4805, 0.9882, 0.1924], ["O", "1a", 0.4921, 0.1882, 0.9511], ["O", "1a", 0.4953, 0.6878, 0.9842], ["O", "1a", 0.5096, 0.4567, 0.701], ["O", "1a", 0.5253, 0.4937, 0.2019], ["O", "1a", 0.5347, 0.7277, 0.5227], ["O", "1a", 0.7065, 0.9496, 0.9294], ["O", "1a", 0.7193, 0.1854, 0.7108], ["O", "1a", 0.7424, 0.4787, 0.4911], ["O", "1a", 0.7683, 0.9591, 0.4349], ["O", "1a", 0.7707, 0.4805, 0.0073], ["O", "1a", 0.798, 0.2522, 0.2419], ["O", "1a", 0.9768, 0.9456, 0.7268], ["O", "1a", 0.98, 0.9919, 0.2482], ["O", "1a", 0.9807, 0.6994, 0.435]], "relaxed_in": "r²SCAN", "starting_structure": "a guess, made by putting other elements into another crystal's structure, and relaxing or resizing it with learned potentials"}, "values": {"powder_d_pm_per_V": 0.38, "largest_d_with_pump_and_harmonic_polarised_alike_pm_per_V": 0.67, "light_polarised_for_that_d": "at θ = 35° from z and φ = 57° from x", "d_pm_per_V": {"d23": 0.47, "d22": -0.38, "d11": -0.32, "d13": 0.24, "d12": 0.18, "d14": 0.07, "d33": 0.06, "d31": -0.02, "d16": -0.02, "d32": 0.02}, "refractive_indices_for_light_polarised": {"at θ = 88° from z and φ = 60° from x": 1.965, "at θ = 67° from z and φ = −31° from x": 1.968, "at θ = 23° from z and φ = 154° from x": 1.969}, "miller_ratio_pm_per_V": 0.016}, "ground_state": {"method": "r²SCAN", "program": "dft", "energy_above_hull_meV_per_atom": 26, "magnetic_order": "none"}, "run_times": {"this_property": ["r²SCAN DFPT Raman tensors and χ⁽²⁾ with their ground state (40 atoms, 2×2×2 k-mesh, further k-points of its own for the field's response): 3.0 min on 16 vCPUs (AMD EPYC)."]}}